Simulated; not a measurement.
{"property": "core-level binding energies and their shifts (XPS)", "surface": "bare RuAl(110)", "species": "BF3 (boron trifluoride), adsorbed whole. Its B is bonded to 2 Ru of the surface; 1 of its F is bonded to 1 Al of the surface; 2 of its F are each bonded to 1 Ru of the surface.", "structure_from": "r²SCAN+rVV10 in our DFT code relaxed it, after a search with a learned potential. It's the lowest structure found in which the adsorbate stays whole, and its reactions, which may lead lower, weren't searched for. In that functional it lies at -0.41 eV from the clean slab and the free adsorbate.", "series": ["Core levels after adsorption of compounds of B on bare RuAl(110), changing the ligands", "Core levels after adsorption of the compounds MF3 on bare RuAl(110), changing the central atom M", "Core levels after adsorption of BF3 on bare silicides and aluminides, changing the compound"], "slab": "The slab was cut from the bulk crystal, with 4 atomic layers. The lowest 2 are held at the bulk's places. Here its cell has 32 Ru, 32 Al, B and 3 F in all, on 1.00 nm², which makes 1.00 of the added species per nm².", "definition": "A binding energy is the energy that takes one electron out of that atom's core shell, with the other electrons relaxed and the nuclei held, as in the main line of an X-ray photoelectron spectrum (XPS). It counts from the Fermi level. For a shift from a gas, the clean face's work function is added. A shift is this line less the other, so that a positive one is a higher binding energy. Its initial-state part is the change in the depth of the shell's Kohn–Sham level without a hole, and its final-state part is the rest, which is negative where the hole is better screened. Satellites, multiplets and vibrations are left out.", "method": "Plane-wave PAW DFT in VASP 6.6.1, in r²SCAN, RPBE and PBEsol, all on that one structure, with a cutoff of 450 eV, real-space projectors, Gaussian smearing of 0.15 eV, a Γ-centred 3×3 mesh, and the Coulomb kernel cut off across the vacuum. The PAW files are Ru, Al_GW, B and F. Each energy is the difference of two self-consistent total energies, with and without the hole (ΔSCF). The hole is spherical and has no spin, and the rest of the core is frozen. The runs have no spin. The electron goes to the Fermi level. Our own classical correction, for a charge and its mirror image with the calculated dipole, takes out the repulsion of the hole's periodic images. Charges are Bader's, from critic2, and count the hole's own. They're only a rough guide to a shift, since a hole makes its atom's basin swell, and the border between two atoms of one element moves easily. So a species' gain of Bader electrons overstates what the hole draws from the slab, most of all where its atom is bonded to the surface. A bond here is a distance within about 0.4 Å of the sum of two covalent radii.", "scale": "The calculation gives only differences, so each functional is made to match one measured line of each element, which no shift depends on: B 1s at 199.98 eV in BCl3 gas (as given by Beach, 1985); F 1s at 694.31 eV in HF gas (as given by Beach, 1985); Ru 3d5/2 at 280 eV from the Fermi level in ruthenium (as given by the X-Ray Data Booklet); Al 2p3/2 at 72.7 eV from the Fermi level in aluminium (as given by Preobrajenski et al., 2021).", "known_errors": "Our lab check was on faces of metals, clean and with atoms or small molecules. r²SCAN missed 19 measured shifts of the substrate's own top atoms by 0.07 eV on average, or 20% of their mean size (RPBE by 0.06 eV and PBEsol by 0.06 eV), and by 0.1 at most, and had the right sign in 15 of the 15 of 0.2 eV or more. It missed 34 binding energies by 0.20 eV on average, or 0.05% (RPBE by 0.26 eV and PBEsol by 0.27 eV), and by 0.7 at most. In a change of those from one species or surface to another it missed by 0.29 eV, or 23% of the changes' mean size. That met our own marks. It had no case like this one, with such a species on this sort of substrate, so these values' errors may be larger. The scale of Ru and Al is set in a metallic crystal, and carries over to other materials less well. On such scales r²SCAN's binding energies of gases were off from measurements by -0.1 to +0.1 eV for Sn, -1.2 to -0.3 eV for Ti, -1.1 to -0.3 eV for Cr, +0.3 to +0.4 eV for Fe and +0.2 to +0.9 eV for Co (at most 0.3%), and no other element was tested. A distance between such a line and another element's has that error too, and shifts between like compounds should be surer. On the molecules by which we chose the PAW files, r²SCAN's shifts differed on average from those of all-electron PySCF, whose whole core relaxes, by 0.10 eV for B (3%; 5 molecules; 0.12 eV in the final-state part alone), 0.03 eV for F (3%; 8 molecules; 0.01 eV in the final-state part alone), 0.34 eV for Ru (5%; 3 molecules; 0.07 eV in the final-state part alone) and 0.15 eV for Al (6%; 6 molecules; 0.09 eV in the final-state part alone). In tests on Al, Cu or Ru, a line moved by 0.02 eV on average and 0.07 at most with the holes twice as far apart, at the same coverage (6 holes, in PBEsol); by 0.01 eV on average and 0.02 at most with a finer k-mesh (6 holes, in PBEsol); by 0.04 eV on average and 0.14 at most with a cutoff of 600 eV and exact projectors (6 holes, in r²SCAN). At the top of a tall species the holes' distance moved one by 0.11 eV. No thicker slab of a metal was tested. No shift of a surface species from a free molecule was checked against measurements, and such a one also has the error of the face's vacuum level. The lines are for this coverage, and include the field of the species in the other cells. In three PBEsol tests outside metals, a quarter of the coverage moved a line by 0.14 to 0.37 eV, or 14 to 27% of the species' change to the vacuum level. A line also depends on its structure: bonds 0.02 Å shorter moved one molecule's Hf 4f by 0.22 eV.", "substrate": {"about": "Its own lines are of a hole in a supercell of 128 atoms of the bulk crystal, at the slab's calculated lattice. The scales' crystals have lattices of their own, so even a pure metal's line can differ a little from the one that sets its scale.", "binding_energy_eV": {"Ru 3d5/2": {"r²SCAN": 278.67, "RPBE": 278.71, "PBEsol": 278.68}, "Al 2p3/2": {"r²SCAN": 71.62, "RPBE": 71.71, "PBEsol": 71.67}}, "clean_face's_work_function_eV": {"r²SCAN": 4.75, "RPBE": 4.58, "PBEsol": 4.8}, "work_function_with_the_species_in_r²SCAN_eV": 5.05}, "lines": [{"line": "B 1s", "atom": "B1", "which_is": "B in BF3, bonded to 3 F, and to 2 Ru of the surface", "atoms_like_it_with_itself": 1, "bond_lengths_ang": {"F": [1.38, 1.38, 1.44], "surface Ru": [2.43, 2.44]}, "height_over_the_clean_face's_outermost_heavy_atom_ang": 1.9, "binding_energy_eV": {"r²SCAN": 192.78, "RPBE": 192.97, "PBEsol": 192.88}, "shifts": [{"from": "free BF3's B bonded to 3 F", "eV": {"r²SCAN": -5.38, "RPBE": -5.22, "PBEsol": -5.07}, "initial-state_part_in_r²SCAN_eV": -0.42, "final-state_part_in_r²SCAN_eV": -4.96}], "in_r²SCAN": {"bader_charge_without_and_with_the_hole_e": [1.88, 1.47], "species'_gain_of_bader_electrons_with_the_hole": 0.88, "correction_for_the_hole's_images_already_included_eV": -0.01}}, {"line": "F 1s", "atom": "F2", "which_is": "F in BF3, bonded to B, and to Al of the surface", "atoms_like_it_with_itself": 1, "bond_lengths_ang": {"B": [1.44], "surface Al": [2.1]}, "height_over_the_clean_face's_outermost_heavy_atom_ang": 2.1, "binding_energy_eV": {"r²SCAN": 685.88, "RPBE": 685.79, "PBEsol": 685.88}, "shifts": [{"from": "free BF3's F bonded to B", "eV": {"r²SCAN": -4.18, "RPBE": -4.25, "PBEsol": -4.11}, "initial-state_part_in_r²SCAN_eV": -0.33, "final-state_part_in_r²SCAN_eV": -3.85}], "in_r²SCAN": {"bader_charge_without_and_with_the_hole_e": [-0.91, -0.12], "species'_gain_of_bader_electrons_with_the_hole": 0.52, "correction_for_the_hole's_images_already_included_eV": -0.03}}, {"line": "F 1s", "atom": "F3", "which_is": "F in BF3, bonded to B, and to Ru of the surface", "atoms_like_it_with_itself": 2, "bond_lengths_ang": {"B": [1.38], "surface Ru": [2.41]}, "height_over_the_clean_face's_outermost_heavy_atom_ang": 2.5, "binding_energy_eV": {"r²SCAN": 685.79, "RPBE": 685.71, "PBEsol": 685.78}, "shifts": [{"from": "free BF3's F bonded to B", "eV": {"r²SCAN": -4.27, "RPBE": -4.33, "PBEsol": -4.2}, "initial-state_part_in_r²SCAN_eV": -0.52, "final-state_part_in_r²SCAN_eV": -3.75}], "in_r²SCAN": {"bader_charge_without_and_with_the_hole_e": [-0.84, -0.07], "species'_gain_of_bader_electrons_with_the_hole": 0.51, "correction_for_the_hole's_images_already_included_eV": -0.04}}, {"line": "Ru 3d5/2", "atom": "Ru4", "which_is": "surface Ru bonded to 6 Al and 4 Ru, and to F and B of the species", "atoms_like_it_with_itself": 2, "bond_lengths_ang": {"Al": [2.57, 2.59, 2.59, 2.6, 2.62, 2.62], "Ru": [2.97, 2.97, 3.01, 3.02], "species F": [2.41], "species B": [2.44]}, "height_over_the_clean_face's_outermost_heavy_atom_ang": 0.1, "binding_energy_eV": {"r²SCAN": 278.69, "RPBE": 278.72, "PBEsol": 278.71}, "shifts": [{"from": "the substrate's own line", "eV": {"r²SCAN": 0.03, "RPBE": 0.01, "PBEsol": 0.03}, "initial-state_part_in_r²SCAN_eV": 0.14, "final-state_part_in_r²SCAN_eV": -0.11}], "in_r²SCAN": {"bader_charge_without_and_with_the_hole_e": [-1.58, -1.43], "correction_for_the_hole's_images_already_included_eV": 0.0}}, {"line": "Al 2p3/2", "atom": "Al5", "which_is": "surface Al bonded to 6 Ru and 4 Al, and to F of the species", "atoms_like_it_with_itself": 1, "bond_lengths_ang": {"Ru": [2.57, 2.57, 2.59, 2.59, 2.62, 2.62], "Al": [2.98, 2.98, 2.98, 3.0], "species F": [2.1]}, "height_over_the_clean_face's_outermost_heavy_atom_ang": 0.0, "binding_energy_eV": {"r²SCAN": 72.31, "RPBE": 72.38, "PBEsol": 72.34}, "shifts": [{"from": "the substrate's own line", "eV": {"r²SCAN": 0.69, "RPBE": 0.67, "PBEsol": 0.67}, "initial-state_part_in_r²SCAN_eV": 0.81, "final-state_part_in_r²SCAN_eV": -0.12}], "in_r²SCAN": {"bader_charge_without_and_with_the_hole_e": [1.93, 0.58], "correction_for_the_hole's_images_already_included_eV": 0.0}}], "agreement_of_the_functionals": {"shifts_whose_sign_they_agree_on": 4, "shifts_whose_sign_they_disagree_on": 0, "other_shifts_within_0.1_eV_of_zero_in_one_or_more": 1, "their_mean_span": "0.12 eV, or 4% of the shifts' mean size"}, "clean_face's_top_atoms'_binding_energies_in_r²SCAN_eV": ["Ru bonded to 6 Al and 4 Ru, 0.0 Å deep: 278.53", "Al bonded to 6 Ru and 4 Al, 0.0 Å deep: 71.71", "Al bonded to 8 Ru and 6 Al, 2.1 Å deep: 71.68", "Ru bonded to 8 Al and 6 Ru, 2.1 Å deep: 278.81"], "structure": {"about": "In Å, with z along the outward normal. The atoms with lines are numbered, and the rest of the species and the slab's nearest atoms follow.", "cell_ang": [[11.907, 0.0, 0.0], [-5.954, 8.42, 0.0], [0.0, 0.0, 19.0]], "atoms": ["B1 0.00 0.00 0.00", "F2 0.00 -1.42 0.19", "F3 1.15 0.54 0.52", "Ru4 1.49 0.51 -1.87", "Al5 0.00 -1.65 -1.89", "F -1.15 0.54 0.52", "Ru -1.48 0.50 -1.86", "Ru -1.49 -3.75 -1.96", "Ru 1.49 -3.75 -1.96", "Al 2.97 2.60 -1.95", "Ru -1.48 -1.61 -4.02", "Ru 1.48 -1.61 -4.02", "Al 0.00 2.62 -1.98", "Al 2.98 -1.62 -1.95", "Al 0.00 0.49 -4.00", "Al 2.97 0.49 -4.02", "Ru 4.46 0.49 -1.94", "Al 0.00 -3.72 -4.04", "Al -2.97 -1.62 -1.96", "Ru 1.49 2.59 -4.04"]}, "run_times": ["the ground state of a slab in VASP, in PBEsol and then RPBE and then r²SCAN (68 atoms): 616 s on 16 vCPUs (AMD EPYC).", "a core hole of a slab in VASP, in PBEsol and then RPBE and then r²SCAN, 5 runs (68 atoms): 578 to 940 s each on 16 vCPUs (AMD EPYC)."]}